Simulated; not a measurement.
{"formula": "C18H14N4S3", "space_group": "C2/c", "property": "Bader charges", "method": {"name": "r²SCAN+rVV10, with Bader's analysis of the density", "program": "our DFT code", "known_error": "In our tests on over 100 crystals, our DFT code's and VASP's mean charges of an element differed by 0.01 e in the median, and by about 0.3 e at most, in perchlorates, where our DFT code's match a calculation with all the electrons."}, "notes": ["Sites are numbered by element in the order of the structure's list, and are given only where an element's atoms differ by 0.05 e or more.", "A Bader charge is not an oxidation state: in a salt it's usually smaller, and in an alloy it also counts how the atoms share the space.", "Our own script averages the atoms' charges, and gives any maximum of the density on a bond between two like atoms of a non-metal or metalloid to those atoms."], "caution": "The crystal's structure or ground state is in some doubt; see the notes after the results.", "values": {"mean_charges_e": {"C": 0.15, "H": 0.05, "N": -1.31, "S": 0.62}, "charges_of_unlike_sites_e": {"C1": 0.35, "C2": 0.44, "C3": 0.58, "C4": 0.05, "C5": -0.02, "C6": 0.42, "C7": -0.23, "C8": 0.01, "C9": -0.25, "H1": 0.06, "H2": 0.01, "H3": 0.05, "H4": 0.03, "H5": 0.01, "H6": 0.09, "H7": 0.1, "N1": -1.28, "N2": -1.34, "S1": 1.31, "S2": 0.27}, "mean_basin_volumes_Å3": {"C": 9.4, "H": 6.6, "N": 15.2, "S": 25.2}}, "structure": {"cell": {"a": 13.645, "b": 12.056, "c": 11.913, "beta": 124}, "sites": [["C", "8f", 0.0089, 0.2265, 0.3907], ["C", "8f", 0.0353, 0.4177, 0.3219], ["C", "8f", 0.0425, 0.3787, 0.8224], ["C", "8f", 0.079, 0.4808, 0.8932], ["C", "8f", 0.0859, 0.1237, 0.4302], ["C", "8f", 0.1401, 0.3765, 0.542], ["C", "8f", 0.1473, 0.4909, 0.532], ["C", "8f", 0.1964, 0.3368, 0.6758], ["C", "8f", 0.2478, 0.4225, 0.7664], ["H", "8f", 0.0304, 0.231, 0.0506], ["H", "8f", 0.034, 0.0509, 0.4209], ["H", "8f", 0.0643, 0.2243, 0.2153], ["H", "8f", 0.119, 0.1106, 0.3664], ["H", "8f", 0.1626, 0.1289, 0.5349], ["H", "8f", 0.1993, 0.2519, 0.7063], ["H", "8f", 0.204, 0.0823, 0.1246], ["N", "8f", 0.0728, 0.3309, 0.4137], ["N", "8f", 0.0744, 0.2771, 0.8755], ["S", "4e", 0, 0.8091, 0.25], ["S", "8f", 0.227, 0.4499, 0.1894]], "relaxed_in": "r²SCAN+rVV10", "starting_structure": "a measured one from the Crystallography Open Database"}, "ground_state": {"method": "r²SCAN+rVV10", "program": "our DFT code", "energy_above_hull_meV_per_atom": 233, "magnetic_order": "none"}, "notes_on_the_results": {"notes": ["The remaining notes are on the crystal's structure and ground state.", "In our tests on crystals of molecules, so narrow a gap in r²SCAN+rVV10 was typically 25 to 40% narrower than HSE06's, which may itself be too narrow."]}, "run_times": {"this_property": ["Our DFT code, r²SCAN+rVV10 single point with Bader charges (78 atoms, 45 k-points): 34 s on 16 vCPUs (AMD EPYC)."]}}